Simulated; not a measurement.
{"material": "amorphous GeO₂", "defect": "Y in place of Ge", "method": "These results are calculated by density functional theory, in the hybrid HSE06 unless a key names another functional. The film is modelled by 6 periodic cells, with no surface, which were chosen from 11 for a low energy and a wide gap. First the learned potential PET-MAD-S 1.6 quenched them from the melt at about 60 K/ps, with springs to keep hot anions from pairing. r²SCAN then aged each by keeping whichever of over 100 local disturbances lowered it, and r²SCAN+rVV10 relaxed it to zero stress. Plain r²SCAN then relaxed its atoms once more. Each site is a random Ge atom of a cell. The film only relaxes about the defect, and isn't melted or annealed with it, so an impurity that was there during growth may be bonded otherwise. Our plane-wave PAW DFT code relaxed each charge at fixed volume and spin, first in r²SCAN (500 eV) from distorted starts and from the neighbouring charges' structures, and then in HSE06 (450 eV) from the best of those, at the k-point (¼, ¼, ¼), with Γ too for the band edges. Spin–orbit coupling and zero-point motion are left out. Charged cells have Kumagai and Oba's correction, and vertical levels that of Gake et al., both in our own code, with the film's dielectric constants from perturbation theory in r²SCAN, at Γ in one to three of its cells.", "known_error": "In our tests, mostly on vacancies, H and main-group guests in oxides and nitrides, a site's thermodynamic level in HSE06 moved by 0.05 eV in VASP at the same structures (root mean square), by 0.2 in a cell four times as large, and by 0.2 with 60% more starts, which moved a mean of six sites by 0.1. Most hardly moved, and a few by 1 eV or more. Those starts moved HSE06's vertical levels by 0.4 eV, and formation energies in both HSE06 and r²SCAN by 0.2, apart from two sites in Si₃N₄. Where we compared them, HSE06's gaps of such cells lay from about 1.5 eV under measured ones (SiO₂ and AlN) to about 1 over (Nb₂O₅), so whether a level near an edge is in a real film's gap isn't settled.", "check_against_measurements": "In HSE06, eleven vertical levels in amorphous oxides were 0.9 eV from measured absorption, photoemission and detrapping energies (root mean square), which misses our bar of 0.6, though an absorption also has the attraction that these leave out. The error in a change was 1.2 eV, against 2.1 for predicting none. HSE06's thermodynamic levels in two silicate glasses failed against redox potentials in melts: under 80% of pairs were in order, and changes were worse than predicting none. A melt compensates each charge and these cells don't, and the errors follow the defect's charge, by about 1 eV for each unit.", "definitions": "A level is the Fermi level at which two relaxed charges are equal in energy, whatever barrier lies between them. A vertical level keeps the atoms of its first charge, and has no attraction between electron and hole. Each method's edges are its own highest filled and lowest empty levels of the same cell with nothing added. They can be tail states, and they and the film's own traps can lie on the miscoordinated atoms that a fast quench leaves. U is the level at which a charge gains an electron less that at which it loses one. It is given only at sites where every carrier is on or beside the defect, and the spin on the Y changes in both steps with no bond between anions made or broken, so its mean needn't be the difference of the mean levels. A carrier counts as spread if under about half of it lies in a sphere of 15 atoms' volume. So small a cell can't hold a shallow, hydrogen-like state. A state with no unpaired electron is spin-restricted. Each method has its own state of each charge, which is the lowest that it found, except that one with a spread carrier has to be 0.7 eV lower to count, and one with a carrier trapped elsewhere 0.5 eV. Charges that weren't tried can be lower, as the film itself can trap further carriers. A bond is any contact within 0.45 Å of the covalent radii's sum that no third atom bridges at over 80°. Formation energies have the Fermi level at the method's own valence edge, and exchange atoms with hcp Y and Ge. They leave out what the glass itself gained, where undoing the defect shows a gain. If the Y held all the change, its formal valence would be the charge plus 4. An atom's spin or share is that in its Voronoi cell.", "charges_tried": ["0", "−1"], "site": "1 of 6", "place_angstrom": [0.88, 7.41, 3.14], "bonds_of_the_Ge_that_was_there_in_r2scan": "O at 1.72, O at 1.75, O at 1.75, O at 1.75 Å", "the_host_cells_atoms_by_number_of_bonds_in_r2scan": {"Ge": {"4": 36}, "O": {"2": 72}}, "structure_before_relaxing_made_from_the_r2scan_host": {"lattice_angstrom": [[11.444, -0.068, -0.373], [-0.068, 12.42, 0.459], [-0.373, 0.459, 12.699]], "positions_angstrom": {"Ge1": [3.76, 1.46, 8.54], "Ge2": [0.64, 10.19, 10.14], "Ge3": [9.76, 11.11, 5.65], "Ge4": [7.08, 12.01, 9.67], "Ge5": [5.91, 4.74, 8.58], "Ge6": [6.96, 0.12, 1.42], "Ge7": [3.32, 8.8, 7.38], "Ge8": [10.49, 8.45, 7.55], "Ge9": [5.76, 1.45, 11.22], "Ge10": [6.03, 5.96, 5.7], "Ge11": [4.54, 4.21, 11.34], "Ge12": [0.27, 11.69, 3.42], "Ge13": [8.16, 3.76, 5.12], "Ge14": [1.44, 3.83, 12.11], "Ge15": [4.86, 7.42, 12.42], "Ge16": [2.68, 9.98, 2.54], "Ge17": [5.54, 9.24, 9.69], "Ge18": [11.09, 4.19, 6.23], "Ge19": [-0.17, 1.21, 6.78], "Ge20": [9.24, 10.26, 10.93], "Ge21": [9.39, 7.96, 2.38], "Ge22": [6.57, 2.08, 7.36], "Ge23": [7.41, 10.18, 3.67], "Ge24": [11.04, 1.77, 0.88], "Ge25": [1.26, 6.89, 6.11], "Ge26": [7.54, 7.35, 8.1], "Ge27": [8.21, 2.91, 2.11], "Ge28": [0.89, 6.27, 0.23], "Ge29": [9.81, 11.58, 0.73], "Ge30": [2.2, 9.34, 12.5], "Ge31": [4.9, 8.51, 4.62], "Ge32": [7.41, 5.89, 1.35], "Ge33": [0.74, 2.91, 9.08], "Ge34": [9.13, 7.42, 12.09], "Ge35": [1.94, 11.64, 7.79], "O36": [2.0, 11.35, 3.38], "O37": [0.73, 11.54, 9.04], "O38": [10.75, 7.72, 3.42], "O39": [8.85, 8.56, 10.79], "O40": [8.56, 11.0, 12.35], "O41": [9.99, 7.98, 0.74], "O42": [-0.13, 2.69, 5.87], "O43": [2.2, 10.05, 10.9], "O44": [10.34, 1.03, 12.32], "O45": [4.0, 8.82, 8.98], "O46": [7.2, 0.84, 10.44], "O47": [-0.19, 7.68, 6.62], "O48": [9.27, 7.39, 8.2], "O49": [3.12, 3.36, 11.92], "O50": [4.82, 2.18, 7.36], "O51": [8.93, 3.19, 3.67], "O52": [0.53, 3.16, 10.78], "O53": [8.59, 9.48, 2.59], "O54": [8.43, 6.52, 2.62], "O55": [9.79, 12.65, 6.44], "O56": [5.65, 8.4, 11.22], "O57": [6.99, 0.42, 7.7], "O58": [0.75, 5.27, 5.72], "O59": [0.22, 4.37, 8.26], "O60": [11.0, 10.74, 1.7], "O61": [6.97, 1.68, 2.2], "O62": [11.59, 8.7, 8.89], "O63": [5.23, 5.09, 7.0], "O64": [6.9, 4.88, 4.66], "O65": [10.4, 6.26, 11.86], "O66": [4.81, 5.71, 12.12], "O67": [1.22, 12.79, 6.71], "O68": [9.61, 2.77, 1.06], "O69": [6.83, 8.86, 8.59], "O70": [6.88, 6.09, 9.13], "O71": [2.57, 7.23, 7.22], "O72": [4.83, 6.77, 4.71], "O73": [4.55, 9.16, 6.2], "O74": [8.69, -0.15, 1.33], "O75": [0.0, 0.98, 2.76], "O76": [1.9, 7.39, 4.55], "O77": [6.58, 8.83, 4.34], "O78": [4.05, 9.3, 3.34], "O79": [2.1, 10.03, 7.13], "O80": [0.99, 2.8, 0.84], "O81": [7.37, 2.39, 5.86], "O82": [7.71, 6.5, 12.42], "O83": [2.35, 2.47, 8.58], "O84": [0.73, 8.37, 12.38], "O85": [6.99, 3.35, 8.51], "O86": [9.37, 4.56, 6.12], "O87": [4.39, 1.25, 10.16], "O88": [9.79, 9.9, 6.9], "O89": [6.29, 11.24, 2.87], "O90": [8.56, 11.1, 9.56], "O91": [7.15, 7.08, 6.42], "O92": [11.1, 10.93, 4.53], "O93": [5.89, 3.14, 11.66], "O94": [1.48, 8.75, 2.23], "O95": [4.52, 4.48, 9.6], "O96": [3.01, 10.24, 0.84], "O97": [10.94, 10.61, 10.99], "O98": [3.29, 8.02, 12.79], "O99": [8.21, 11.12, 4.89], "O100": [0.92, 6.08, 1.99], "O101": [5.96, 0.07, 0.0], "O102": [3.44, 12.25, 8.41], "O103": [5.73, 10.94, 10.03], "O104": [7.15, 4.21, 1.62], "O105": [1.58, 5.57, 12.19], "O106": [-0.32, 1.65, 8.48], "O107": [6.05, 6.98, 1.27], "Y108": [0.88, 7.41, 3.14]}}, "gap_in_hse06_ev": 5.41, "gap_in_r2scan_ev": 4.13, "levels": [{"charges": "0/−1", "above_valence_edge_in_hse06_ev": 1.9, "below_conduction_edge_in_hse06_ev": 3.51, "above_valence_edge_in_r2scan_ev": 1.16, "notes_on_hse06": ["Here the spin changes on the atoms beside the Y, and hardly on the Y itself."]}], "vertical_levels": [{"from_charge": "0", "to_charge": "−1", "above_valence_edge_in_hse06_ev": 4.03, "below_conduction_edge_in_hse06_ev": 1.37}, {"from_charge": "−1", "to_charge": "0", "above_valence_edge_in_hse06_ev": 0.55, "below_conduction_edge_in_hse06_ev": 4.86}], "states_in_hse06": [{"charge": "0", "unpaired_electrons": 1, "carriers": "on or beside the defect", "lowest_of_the_charges_tried_at_fermi_levels": "below 1.90 eV", "formation_energy_in_r2scan_ev": -2.15, "bonds_of_the_added_Y": "O at 2.07, O at 2.17, O at 2.18, O at 2.18, O at 2.42 Å", "atoms_with_most_spin": [{"atom": "O94", "spin": 0.51, "from_the_added_atom_angstrom": 2.2, "bonds": "Ge at 1.76, Y at 2.17 Å"}, {"atom": "O38", "spin": 0.46, "from_the_added_atom_angstrom": 2.2, "bonds": "Ge at 1.74, Y at 2.18 Å"}], "other_minima": [{"uncorrected_energy_over_this_in_hse06_ev": 0.25, "unpaired_electrons": 1}], "unpaired_electrons_tried_in_either_method": [1], "starts": {"HSE06": 3, "r²SCAN": 9}, "largest_force_ev_per_angstrom": 0.013, "relaxed_positions_of_atoms_that_moved_over_0.15_angstrom": {"Ge3": [9.62, 11.15, 5.65], "Ge7": [3.32, 8.78, 7.6], "Ge14": [1.43, 3.71, 11.95], "Ge16": [2.32, 9.68, 2.73], "Ge19": [-0.17, 1.23, 6.59], "Ge23": [7.24, 10.12, 3.74], "Ge25": [1.35, 7.04, 6.41], "Ge28": [0.84, 6.05, 0.0], "Ge30": [2.12, 9.18, 12.52], "Ge31": [4.66, 8.39, 4.7], "Ge33": [0.78, 2.81, 8.96], "O36": [1.8, 11.16, 3.48], "O37": [0.86, 11.66, 9.17], "O42": [0.08, 2.75, 5.76], "O45": [4.01, 8.94, 9.17], "O52": [0.61, 2.85, 10.67], "O53": [8.45, 9.47, 2.65], "O55": [9.74, 12.8, 6.21], "O56": [5.7, 8.47, 11.35], "O58": [0.71, 5.47, 5.71], "O59": [0.35, 4.34, 8.19], "O62": [11.51, 8.84, 8.97], "O65": [10.26, 6.23, 11.77], "O67": [1.15, 12.66, 6.65], "O71": [2.48, 7.24, 7.72], "O73": [4.5, 8.95, 6.35], "O76": [2.16, 7.53, 4.98], "O77": [6.32, 8.8, 4.33], "O78": [3.82, 9.15, 3.41], "O80": [0.99, 2.73, 0.7], "O83": [2.37, 2.38, 8.43], "O84": [0.68, 8.21, 12.35], "O88": [9.88, 10.08, 6.99], "O92": [10.85, 10.92, 4.45], "O94": [1.12, 8.4, 2.55], "O96": [2.66, 9.95, 1.03], "O99": [8.01, 10.96, 5.05], "O100": [1.07, 5.62, 1.64], "O105": [1.37, 5.43, 11.67], "O106": [-0.36, 1.67, 8.28], "Y108": [0.95, 6.47, 3.52]}}, {"charge": "−1", "unpaired_electrons": 0, "lowest_of_the_charges_tried_at_fermi_levels": "above 1.90 eV", "formation_energy_in_r2scan_ev": -0.99, "correction_included_in_hse06_ev": 0.17, "bonds_of_the_added_Y": "O at 2.09, O at 2.10, O at 2.18, O at 2.19, O at 2.67 Å", "unpaired_electrons_tried_in_either_method": [0], "starts": {"HSE06": 1, "r²SCAN": 8}, "largest_force_ev_per_angstrom": 0.015, "relaxed_positions_of_atoms_that_moved_over_0.15_angstrom": {"Ge2": [0.69, 10.24, 10.34], "Ge7": [3.31, 8.78, 7.61], "Ge8": [10.53, 8.59, 7.62], "Ge12": [0.26, 11.66, 3.27], "Ge14": [1.39, 3.78, 11.88], "Ge17": [5.49, 9.3, 9.87], "Ge18": [11.28, 4.26, 6.03], "Ge19": [-0.09, 1.27, 6.53], "Ge25": [1.36, 7.08, 6.3], "Ge28": [0.79, 6.12, -0.06], "Ge30": [2.06, 9.21, 12.83], "Ge31": [4.81, 8.5, 4.81], "Ge33": [0.8, 2.88, 8.88], "O37": [0.92, 11.61, 9.27], "O42": [0.18, 2.77, 5.67], "O43": [2.14, 10.05, 11.24], "O45": [3.91, 8.97, 9.22], "O47": [-0.2, 7.6, 6.84], "O48": [9.21, 7.67, 8.26], "O52": [0.58, 2.95, 10.58], "O53": [8.4, 9.43, 2.53], "O55": [9.86, 12.81, 6.11], "O56": [5.59, 8.49, 11.4], "O58": [0.82, 5.52, 5.55], "O59": [0.43, 4.39, 8.05], "O62": [11.59, 8.84, 8.98], "O65": [10.22, 6.25, 11.65], "O69": [6.68, 8.85, 8.68], "O71": [2.51, 7.22, 7.62], "O73": [4.6, 8.97, 6.48], "O75": [0.03, 0.96, 2.6], "O76": [2.14, 7.77, 4.94], "O77": [6.49, 8.87, 4.49], "O78": [4.04, 9.51, 3.66], "O80": [0.95, 2.75, 0.62], "O83": [2.41, 2.41, 8.41], "O84": [0.62, 8.28, 12.31], "O86": [9.55, 4.51, 6.0], "O88": [10.07, 10.11, 6.91], "O92": [11.07, 10.94, 4.37], "O94": [1.81, 8.53, 2.06], "O96": [3.27, 10.15, 0.92], "O98": [3.14, 7.82, 12.79], "O100": [0.94, 5.68, 1.59], "O105": [1.36, 5.49, 11.63], "O106": [-0.32, 1.72, 8.21], "O107": [5.91, 6.88, 1.35], "Y108": [0.99, 6.92, 3.28]}}]}